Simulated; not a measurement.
{"material": "amorphous Si₃N₄", "defect": "Yb in place of Si", "method": "These results are calculated by density functional theory, in the hybrid HSE06 unless a key names another functional. The film is modelled by 6 periodic cells, with no surface, which were chosen from 32 for a low energy, a wide gap and few dangling bonds. First learned NEP potentials quenched them from the melt at about 20 K/ps and a chosen density, with springs against gas molecules, and the learned PET-MAD-S 1.6 annealed those. r²SCAN then aged each by keeping whichever of over 100 local disturbances lowered it, and r²SCAN+rVV10 relaxed it to zero stress. Plain r²SCAN then relaxed its atoms once more. Each site is a random Si atom of a cell. The film only relaxes about the defect, and isn't melted or annealed with it, so an impurity that was there during growth may be bonded otherwise. Our plane-wave PAW DFT code relaxed each charge at fixed volume and spin, first in r²SCAN (500 eV) from distorted starts and from the neighbouring charges' structures, and then in HSE06 (450 eV) from the best of those, at Γ. Spin–orbit coupling and zero-point motion are left out. Charged cells have Kumagai and Oba's correction, and vertical levels that of Gake et al., both in our own code, with the film's dielectric constants from perturbation theory in r²SCAN, at Γ in one to three of its cells.", "known_error": "In our tests, mostly on vacancies, H and main-group guests in oxides and nitrides, a site's thermodynamic level in HSE06 moved by 0.05 eV in VASP at the same structures (root mean square), by 0.2 in a cell four times as large, and by 0.2 with 60% more starts, which moved a mean of six sites by 0.1. Most hardly moved, and a few by 1 eV or more. Those starts moved HSE06's vertical levels by 0.4 eV, and formation energies in both HSE06 and r²SCAN by 0.2, apart from two sites in Si₃N₄. Where we compared them, HSE06's gaps of such cells lay from about 1.5 eV under measured ones (SiO₂ and AlN) to about 1 over (Nb₂O₅), so whether a level near an edge is in a real film's gap isn't settled.", "check_against_measurements": "We found no measured level of an identified defect in an amorphous nitride. In HSE06, eleven vertical levels in amorphous oxides were 0.9 eV from measured absorption, photoemission and detrapping energies (root mean square), which misses our bar of 0.6, though an absorption also has the attraction that these leave out. The error in a change was 1.2 eV, against 2.1 for predicting none. HSE06's thermodynamic levels in two silicate glasses failed against redox potentials in melts: under 80% of pairs were in order, and changes were worse than predicting none. A melt compensates each charge and these cells don't, and the errors follow the defect's charge, by about 1 eV for each unit.", "warnings": ["Where a relaxed state has an unpaired hole on the film's anions, its spin was only tried parallel to the 4f shell's."], "definitions": "A level is the Fermi level at which two relaxed charges are equal in energy, whatever barrier lies between them. A vertical level keeps the atoms of its first charge, and has no attraction between electron and hole. Each method's edges are its own highest filled and lowest empty levels of the same cell with nothing added. They can be tail states, and they and the film's own traps can lie on the miscoordinated atoms that a fast quench leaves. U is the level at which a charge gains an electron less that at which it loses one. It is given only at sites where every carrier is on or beside the defect, and the spin on the Yb changes in both steps with no bond between anions made or broken, so its mean needn't be the difference of the mean levels. A carrier counts as spread if under about half of it lies in a sphere of 15 atoms' volume. So small a cell can't hold a shallow, hydrogen-like state. A state with no unpaired electron is spin-restricted. Each method has its own state of each charge, which is the lowest that it found, except that one with a spread carrier has to be 0.7 eV lower to count, and one with a carrier trapped elsewhere 0.5 eV. Charges that weren't tried can be lower, as the film itself can trap further carriers. A bond is any contact within 0.45 Å of the covalent radii's sum that no third atom bridges at over 80°. Formation energies have the Fermi level at the method's own valence edge, and exchange atoms with fcc Yb and Si. They leave out what the glass itself gained, where undoing the defect shows a gain. If the Yb held all the change, its formal valence would be the charge plus 4. An atom's spin or share is that in its Voronoi cell.", "charges_tried": ["0", "−1", "−2"], "site": "6 of 6", "place_angstrom": [9.39, 6.96, 10.65], "bonds_of_the_Si_that_was_there_in_r2scan": "N at 1.71, N at 1.72, N at 1.80, N at 1.82 Å", "the_host_cells_atoms_by_number_of_bonds_in_r2scan": {"N": {"2": 1, "3": 60, "4": 3}, "Si": {"4": 46, "5": 2}}, "structure_before_relaxing_made_from_the_r2scan_host": {"lattice_angstrom": [[10.866, -0.088, 0.295], [-0.088, 10.494, 0.04], [0.295, 0.04, 10.724]], "positions_angstrom": {"N1": [0.56, 8.47, 8.02], "N2": [6.77, 1.31, 4.65], "N3": [5.46, 4.02, 6.15], "N4": [11.08, 0.32, 6.67], "N5": [6.6, 5.44, 7.87], "N6": [0.58, 2.93, 6.94], "N7": [1.44, 10.17, 0.39], "N8": [7.88, 6.0, 10.3], "N9": [8.5, 2.17, 2.71], "N10": [9.16, 0.1, 4.57], "N11": [7.4, 5.54, 5.11], "N12": [8.8, 4.0, 6.97], "N13": [10.14, 1.67, 0.5], "N14": [2.56, 9.46, 6.2], "N15": [0.53, 8.18, 5.36], "N16": [10.78, 8.97, 2.85], "N17": [2.85, 3.93, 5.92], "N18": [7.27, 5.29, 2.46], "N19": [3.77, 9.6, 8.88], "N20": [6.74, 8.08, 8.52], "N21": [9.9, 2.83, 4.82], "N22": [2.49, 5.02, 10.79], "N23": [3.82, 8.86, 0.98], "N24": [2.73, 0.16, 2.77], "N25": [8.17, 10.1, 2.03], "N26": [4.64, 6.51, 2.17], "N27": [5.17, 9.72, 3.69], "N28": [9.37, 2.07, 8.68], "N29": [5.74, 4.02, 1.01], "N30": [5.74, 1.39, 2.04], "N31": [5.2, 10.49, 7.02], "N32": [3.22, 2.82, 1.86], "N33": [2.08, 2.42, 10.16], "N34": [2.97, 1.57, 7.5], "N35": [4.16, 4.04, 8.75], "N36": [0.48, 3.46, 2.01], "N37": [10.99, 0.88, 2.86], "N38": [0.36, 0.39, 8.91], "N39": [8.87, 3.8, 0.54], "N40": [10.94, 6.4, 10.22], "N41": [3.0, 8.14, 3.52], "N42": [2.31, 6.0, 8.01], "N43": [2.71, 6.46, 5.18], "N44": [4.73, 4.79, 3.91], "N45": [5.19, 7.09, 4.96], "N46": [8.89, 6.88, 6.83], "N47": [2.33, 7.55, 10.11], "N48": [9.02, 7.32, 1.6], "N49": [9.65, 6.61, 4.09], "N50": [7.03, 9.1, 5.88], "N51": [7.68, 1.71, 10.8], "N52": [6.64, 2.66, 8.36], "N53": [9.05, 9.47, 7.54], "N54": [0.88, 6.53, 1.98], "N55": [0.31, 5.39, 5.89], "N56": [9.08, 8.6, 9.98], "N57": [6.46, 8.27, 0.68], "N58": [6.57, 10.36, 9.38], "N59": [4.82, 1.87, 10.21], "N60": [4.96, 6.52, 9.99], "N61": [7.26, 7.85, 3.43], "N62": [4.25, 1.96, 4.33], "N63": [1.7, 2.18, 4.42], "N64": [8.2, 1.24, 6.52], "Si65": [0.89, 9.34, 6.56], "Si66": [2.95, 9.13, 10.43], "Si67": [10.32, 6.74, 5.67], "Si68": [1.88, 3.47, 0.88], "Si69": [6.73, 0.32, 6.06], "Si70": [2.07, 5.41, 6.33], "Si71": [3.76, 9.37, 2.68], "Si72": [5.75, 5.49, 5.22], "Si73": [10.85, 1.45, 8.01], "Si74": [4.27, 3.53, 5.05], "Si75": [6.41, 1.53, 9.67], "Si76": [9.79, 2.87, 1.7], "Si77": [5.62, 3.99, 7.84], "Si78": [1.17, 6.35, 0.41], "Si79": [3.48, 2.45, 9.13], "Si80": [1.11, 10.22, 2.11], "Si81": [9.62, 10.22, 3.07], "Si82": [3.46, 5.54, 9.41], "Si83": [1.24, 7.14, 8.8], "Si84": [5.44, 9.52, 8.44], "Si85": [6.53, 6.42, 9.26], "Si86": [8.01, 6.3, 3.68], "Si87": [8.48, 1.75, 4.43], "Si88": [5.54, 5.07, 2.37], "Si89": [2.92, 1.78, 3.28], "Si90": [7.44, 4.7, 0.83], "Si91": [7.69, 8.43, 1.91], "Si92": [6.12, 8.46, 4.52], "Si93": [4.84, 7.47, 0.77], "Si94": [11.19, 2.34, 3.77], "Si95": [7.95, 5.44, 6.74], "Si96": [9.18, 2.37, 10.31], "Si97": [10.43, 7.3, 2.68], "Si98": [4.79, 2.54, 1.08], "Si99": [10.35, 3.78, 6.24], "Si100": [3.87, 6.66, 3.83], "Si101": [8.17, 2.56, 7.61], "Si102": [7.41, 8.99, 9.97], "Si103": [7.93, 8.29, 7.11], "Si104": [7.45, 1.14, 1.7], "Si105": [10.16, 9.35, 8.9], "Si106": [2.25, 8.09, 5.03], "Si107": [3.48, 10.44, 7.3], "Si108": [5.49, 0.96, 3.66], "Si109": [2.04, 2.47, 6.17], "Si110": [0.99, 1.05, 10.33], "Si111": [9.46, 0.06, 6.2], "Yb112": [9.39, 6.96, 10.65]}}, "gap_in_hse06_ev": 3.91, "gap_in_r2scan_ev": 3.02, "levels": [{"charges": "0/−1", "above_valence_edge_in_hse06_ev": 0.58, "below_conduction_edge_in_hse06_ev": 3.33, "above_valence_edge_in_r2scan_ev": 0.26, "notes_on_hse06": ["Here the spin changes on the atoms beside the Yb, and hardly on the Yb itself."]}, {"charges": "−1/−2", "above_valence_edge_in_hse06_ev": 3.76, "below_conduction_edge_in_hse06_ev": 0.15, "above_valence_edge_in_r2scan_ev": 2.55}], "vertical_levels": [{"from_charge": "0", "to_charge": "−1", "above_valence_edge_in_hse06_ev": 1.3, "below_conduction_edge_in_hse06_ev": 2.61}, {"from_charge": "−1", "to_charge": "−2", "above_valence_edge_in_hse06_ev": 4.45, "below_conduction_edge_in_hse06_ev": -0.54, "notes_on_hse06": ["Here it lies within the conduction band."]}, {"from_charge": "−2", "to_charge": "−1", "above_valence_edge_in_hse06_ev": 3.01, "below_conduction_edge_in_hse06_ev": 0.9}], "states_in_hse06": [{"charge": "0", "unpaired_electrons": 2, "carriers": "on or beside the defect", "lowest_of_the_charges_tried_at_fermi_levels": "below 0.58 eV", "formation_energy_in_r2scan_ev": 1.42, "bonds_of_the_added_Yb": "N at 2.11, N at 2.15, N at 2.15, N at 2.29, N at 2.73 Å", "atoms_with_most_spin": [{"atom": "Yb112", "spin": 0.99}, {"atom": "N40", "spin": 0.48, "from_the_added_atom_angstrom": 2.1, "bonds": "Si at 1.73, Si at 1.76, Yb at 2.11 Å"}, {"atom": "N54", "spin": 0.33, "from_the_added_atom_angstrom": 3.2, "bonds": "Si at 1.60, Si at 1.64 Å"}], "other_minima": [{"uncorrected_energy_over_this_in_hse06_ev": -0.26, "unpaired_electrons": 2, "carriers": "some trapped elsewhere in the film"}], "unpaired_electrons_tried_in_either_method": [2], "starts": {"HSE06": 3, "r²SCAN": 9}, "largest_force_ev_per_angstrom": 0.026, "relaxed_positions_of_atoms_that_moved_over_0.15_angstrom": {"N5": [6.49, 5.49, 7.7], "N8": [7.51, 5.63, 10.19], "N22": [2.7, 5.0, 10.86], "N29": [5.6, 3.92, 1.1], "N40": [11.37, 6.03, 10.0], "N42": [2.49, 6.05, 7.96], "N48": [8.88, 7.26, 1.87], "N54": [0.63, 6.47, 1.73], "N56": [9.11, 8.75, 10.07], "Si78": [1.35, 6.3, 0.31], "Si83": [1.46, 7.2, 8.76], "Si85": [6.41, 6.37, 9.17], "Si86": [8.03, 6.37, 3.52], "Si90": [7.24, 4.56, 0.82], "Yb112": [9.41, 6.54, 10.59]}}, {"charge": "−1", "unpaired_electrons": 1, "carriers": "on or beside the defect", "lowest_of_the_charges_tried_at_fermi_levels": "above 0.58 eV and below 3.76 eV", "formation_energy_in_r2scan_ev": 1.67, "correction_included_in_hse06_ev": -0.03, "bonds_of_the_added_Yb": "N at 2.05, N at 2.16, N at 2.18, N at 2.29, N at 2.77 Å", "atoms_with_most_spin": [{"atom": "Yb112", "spin": 0.98}], "unpaired_electrons_tried_in_either_method": [1], "starts": {"HSE06": 2, "r²SCAN": 10}, "largest_force_ev_per_angstrom": 0.037, "relaxed_positions_of_atoms_that_moved_over_0.15_angstrom": {"N5": [6.49, 5.5, 7.69], "N8": [7.49, 5.6, 10.17], "N22": [2.67, 5.01, 10.84], "N29": [5.6, 3.92, 1.11], "N40": [11.32, 6.07, 10.04], "N42": [2.51, 6.07, 7.95], "N48": [8.91, 7.25, 1.88], "N56": [9.1, 8.78, 10.08], "Si83": [1.41, 7.15, 8.79], "Si85": [6.4, 6.36, 9.17], "Si86": [8.06, 6.37, 3.5], "Si90": [7.24, 4.56, 0.82], "Yb112": [9.4, 6.56, 10.57]}}, {"charge": "−2", "unpaired_electrons": 0, "carriers": "on or beside the defect", "lowest_of_the_charges_tried_at_fermi_levels": "above 3.76 eV", "formation_energy_in_r2scan_ev": 4.22, "correction_included_in_hse06_ev": 0.4, "bonds_of_the_added_Yb": "N at 2.13, N at 2.25, N at 2.29, N at 2.37, N at 2.95 Å", "unpaired_electrons_tried_in_either_method": [0], "starts": {"HSE06": 1, "r²SCAN": 9}, "largest_force_ev_per_angstrom": 0.014, "relaxed_positions_of_atoms_that_moved_over_0.15_angstrom": {"N5": [6.47, 5.52, 7.66], "N8": [7.42, 5.51, 10.14], "N22": [2.7, 5.01, 10.87], "N29": [5.61, 3.91, 1.14], "N40": [11.35, 5.99, 10.07], "N42": [2.5, 6.08, 7.95], "N48": [8.92, 7.22, 1.88], "N56": [9.08, 8.98, 10.13], "Si85": [6.4, 6.36, 9.17], "Si86": [8.08, 6.38, 3.47], "Si90": [7.26, 4.56, 0.81], "Yb112": [9.35, 6.65, 10.4]}}]}